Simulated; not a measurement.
{"formula": "NbPt5Al4", "space_group": "Pmmm", "property": "relaxed structure and formation energy", "method": {"name": "r²SCAN", "program": "our DFT code", "known_error": "On alloys and other crystals with few anions or none in our tests, it missed measured formation enthalpies by 0.05 eV per atom and volumes by 1.5% on average. Its competing phases and elements may have used any of our builds. Put on one zero, their energies agreed within 0.13 meV per atom in nine of ten, but about one magnetic run in fifty ended in another state."}, "notes": ["The values with spin–orbit coupling rest on a further run, with no atom moved. All the others leave it out. In our tests on six compounds, our DFT code and VASP differed by 0.01 eV per atom on average in the coupling's effect on the formation energy.", "The hull is built from a list of measured and predicted phases of these elements, in the same method. Most of those were relaxed by a learned potential and then loosely by DFT, which in a few left the potential's cell as it was.", "In our tests the cohesive energies of 22 transition metals missed by 0.4 eV per atom on average, and a compound carries its elements' errors in proportion.", "The states at the Fermi level are averaged over about 0.1 eV.", "A label such as Pt1 counts that element's sites, in the structure's order.", "The formation energy is relative to bcc Nb, fcc Pt and fcc Al.", "Our list of phases has no other structure of this formula, so none was compared."], "values": {"formation_energy_eV_per_atom": -0.933, "energy_above_hull_meV_per_atom": 97, "cohesive_energy_eV_per_atom": 5.85, "band_gap_eV": 0.0, "states_at_fermi_level_per_eV_per_atom": 0.4, "unenhanced_sommerfeld_coefficient_mJ_per_K2_per_mol_of_atoms": 0.95, "density_g_per_cm3": 13.2, "volume_Å3_per_atom": 14.8, "magnetic_order": "none", "formation_energy_with_spin_orbit_eV_per_atom": -0.905, "band_gap_with_spin_orbit_eV": 0.0, "states_at_fermi_level_with_spin_orbit_per_eV_per_atom": 0.42, "dimensions_of_bonding": 3, "is_polar": false, "nearest_neighbours_Å": {"Pt–Al": 2.61, "Nb–Nb": 2.82}, "neighbours": {"Nb": "4 Nb (2 at 2.82 and 2 at 3.14 Å) and 8 Pt at 2.87 Å", "Pt1": "8 Al at 2.67 Å and 4 Pt (2 at 2.82 and 2 at 3.14 Å)", "Pt2": "4 Al at 2.61 Å, 5 Pt (2 at 2.82, 2 at 3.14 and 1 at 3.15 Å) and 4 Nb at 2.87 Å", "Pt3": "8 Al at 2.66 Å and 5 Pt (2 at 2.82, 2 at 3.14 and 1 at 3.15 Å)", "Al1": "8 Pt (4 at 2.61 and 4 at 2.66 Å) and 2 Al at 2.82 Å", "Al2": "8 Pt (4 at 2.66 and 4 at 2.67 Å) and 6 Al at 2.82 to 3.26 Å"}, "shortest_distances_of_other_pairs_Å": {"Nb–Al": 3.48}, "lowest_mixture_of_other_formulas": [{"formula": "PtAl", "space_group": "P2_13", "share_of_atoms": 0.8, "formation_energy_eV_per_atom": -1.11, "structure_is_from": "the Materials Project"}, {"formula": "NbPt", "space_group": "P4/mmm", "share_of_atoms": 0.2, "formation_energy_eV_per_atom": -0.71, "structure_is_by_analogy": true}], "energy_above_that_mixture_meV_per_atom": 97}, "structure": {"cell": {"a": 2.823, "b": 3.142, "c": 16.679}, "sites": [["Nb", "1a", 0, 0, 0], ["Pt", "1h", 0.5, 0.5, 0.5], ["Pt", "2t", 0.5, 0.5, 0.1164], ["Pt", "2t", 0.5, 0.5, 0.3052], ["Al", "2q", 0, 0, 0.2083], ["Al", "2q", 0, 0, 0.4024]], "relaxed_in": "r²SCAN", "before_relaxation": {"source": "a calculated one from the Alexandria database", "space_group": "Pmmm", "cell": {"a": 2.842, "b": 3.208, "c": 16.581}, "sites": [["Nb", "1a", 0, 0, 0], ["Pt", "1h", 0.5, 0.5, 0.5], ["Pt", "2t", 0.5, 0.5, 0.1162], ["Pt", "2t", 0.5, 0.5, 0.3049], ["Al", "2q", 0, 0, 0.208], ["Al", "2q", 0, 0, 0.4023]]}}, "notes_on_the_results": {"notes": ["DFT reaches this structure both by itself and after a learned potential has taken the relaxation's first steps. No distortion of lower symmetry was looked for, except any that an order of spins or orbitals brings, so the crystal may be unstable against one.", "No lower state came from starting with parallel or opposed spins. The first, coarse run had moments, which died in the relaxation."]}, "run_times": {"relaxation_and_ground_state": ["The learned potential PET-MAD, first guess at the structure, which DFT may not use (10 atoms): 12 s on 4 vCPUs (AMD EPYC).", "Our DFT code, r²SCAN single point, 7 runs (10 atoms): from 19 s (192 k-points, light settings) to 44 s (192 k-points, spin-polarised, light settings) on 4 vCPUs (Intel Xeon), summing to 3.3 min.", "Our DFT code, r²SCAN single point, 5 runs (20 atoms, spin-polarised, light settings): from 11 s (96 k-points) to 24 s (120 k-points) on 16 vCPUs, summing to 94 s.", "Our DFT code, r²SCAN relaxation, 5 runs (10 atoms): from 14 s (308 k-points, spin-polarised, 8 steps) to 78 s (576 k-points, 13 steps) on 16 vCPUs, summing to 2.8 min.", "Our DFT code, r²SCAN relaxation (10 atoms, 100 k-points, 5 steps): 21 s on 4 vCPUs (Intel Xeon).", "Our DFT code, r²SCAN single point with band energies (10 atoms, 308 k-points, bands at 296 k-points): 21 s on 16 vCPUs (Intel Xeon).", "Our DFT code, r²SCAN single point with density of states (10 atoms, 162 k-points, 1,296-point k-mesh for the density of states): 8 s on 16 vCPUs (AMD EPYC).", "Our DFT code, r²SCAN+SOC single point with density of states (10 atoms, 162 k-points, 1,296-point k-mesh for the density of states): 21 s on 16 vCPUs (AMD EPYC).", "Together these used 98 vCPU-minutes."]}}